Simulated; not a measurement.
{"material": "In₀.₃₇₅Al₀.₆₂₅P/MgS₀.₆₈₇₅Se₀.₃₁₂₅ on Ge(110)", "family": "junctions between semiconductors of different families", "design": {"substrate": "Ge", "face": "110", "first": "In0.375Al0.625P", "second": "MgS0.6875Se0.3125"}, "junction": "In₀.₃₇₅Al₀.₆₂₅P/MgS₀.₆₈₇₅Se₀.₃₁₂₅ on Ge(110)", "substrate": "Ge", "face": "110", "method": "VASP. Each layer is strained to the substrate's lattice and relaxed in r²SCAN+rVV10. Its band edges are HSE06's, plus the shift that spin–orbit coupling gives the valence edge in r²SCAN. A superlattice of the two, relaxed in r²SCAN, lines them up. An alloy's conduction edge is the centre of its lowest unfolded valley. Its valence edge comes from the centre of its cell's three top levels, split again by the standard three-band formula, with its parents' calculated splitting under this strain and the cell's own strength of spin–orbit coupling.", "check_against_measurements": {"summary": "Against 14 measured junctions between families, the barrier for holes missed by 0.38 eV on average and by up to 0.75. Ten have germanium or its tin alloy as one side, six of them from one laboratory, and all ten steps came out too large in size. Only two join a III–V to a II–VI, and both came out about 0.2 eV too small. The other two, with silicon and copper chloride, came out 0.6 eV too small, and silicon-rich layers were left out of these rules after that was seen. Ten were measured on (001), where the offset depends on the interface's make-up, and all were calculated on (110). Barriers for electrons missed by 0.34 on average, their changes were no better than predicting none, and the gaps weren't scored.", "properties": {"barrier for holes": {"bar": "missed, with values 0.38 eV off on average against a bar of 0.34, though its error in a change is 0.17 where predicting no change has 0.49", "least_change_taken_as_resolved": "0.65 eV"}}, "failed": {"barrier for electrons": "an error in a change of 0.34 eV, against a bar of 0.17 and 0.33 for predicting no change"}}, "limits": "The atoms are at rest and the interfaces abrupt. Each layer is taken as coherent and uniform, whether or not it could be grown so. This method's gaps are mostly too small, by up to about 0.3 eV in cubic III–V compounds, 0.5 in cubic II–VI ones and 0.9 in ZnO, so it can close a narrow gap that is really open. Real interfaces between families mix and dope each other, which is left out. Against the centre of the top levels in cells of 256 atoms, in r²SCAN without spin–orbit coupling, an alloy's valence edge was mostly within 0.04 eV, but up to 0.12 too low in alloys of very unlike anions, whose highest, partly localised level lay up to 0.18 above it. The small cell also mixes the valleys, so the conduction edge can lie 0.3 eV above the cell's lowest level, and is then uncertain by about 0.1.", "definition": "A barrier is the step in energy that a carrier meets in passing from the first layer into the second, as the mean of the superlattice's two interfaces. For electrons it is the second layer's conduction edge less the first's, and for holes the first layer's valence edge less the second's.", "barriers_eV": {"HSE06": {"electrons": 0.322, "holes": 1.522}, "HSE06 with spin–orbit coupling": {"electrons": 0.322, "holes": 1.477}}, "alignment_as_calculated": "of type I, with both carriers in the first layer, though its smaller barrier is near enough to zero for the method's error to change the type", "first_layer": {"material": "In0.375Al0.625P", "cell": "one special quasirandom structure of 32 atoms", "unstrained_a_by_Vegards_law_A": 5.622, "mean_strain_in_plane_percent": 0.5, "strain_along_growth_axis_percent": -0.55, "mean_tensile_stress_in_plane_GPa": 1.0, "mean_bond_lengths_A": {"Al–P": 2.385, "In–P": 2.532}, "band_gap_eV": {"HSE06": 2.206, "HSE06 with spin–orbit coupling": 2.193}, "HSE06_valleys_above_conduction_edge_eV": {"X": [0.04, 0.04, 0.0], "Δ": [0.16, 0.16, 0.11], "Γ": [0.62], "L": [0.64, 0.64, 0.73, 0.74]}, "splitting_of_top_two_valence_bands_from_its_parents_under_this_strain_eV": 0.044, "small_cells_own_highest_level_above_the_valence_edge_eV": 0.081, "structure_before_relaxing": {"cell_A": [[7.99, 0.0, 0.0], [0.0, 11.3, 0.0], [0.0, 0.0, 7.927]], "symbols": ["In", "P", "In", "P", "Al", "P", "In", "P", "In", "P", "Al", "P", "In", "P", "Al", "P", "Al", "P", "Al", "P", "Al", "P", "Al", "P", "In", "P", "Al", "P", "Al", "P", "Al", "P"], "positions_A": [[0.0, 0.0, 0.991], [0.0, 1.412, 2.973], [1.998, 2.825, 2.973], [1.998, 4.238, 0.991], [0.0, 0.0, 4.954], [0.0, 1.412, 6.936], [1.998, 2.825, 6.936], [1.998, 4.238, 4.954], [0.0, 5.65, 0.991], [0.0, 7.062, 2.973], [1.998, 8.475, 2.973], [1.998, 9.888, 0.991], [0.0, 5.65, 4.954], [0.0, 7.062, 6.936], [1.998, 8.475, 6.936], [1.998, 9.888, 4.954], [3.995, 0.0, 0.991], [3.995, 1.412, 2.973], [5.993, 2.825, 2.973], [5.993, 4.238, 0.991], [3.995, 0.0, 4.954], [3.995, 1.412, 6.936], [5.993, 2.825, 6.936], [5.993, 4.238, 4.954], [3.995, 5.65, 0.991], [3.995, 7.062, 2.973], [5.993, 8.475, 2.973], [5.993, 9.888, 0.991], [3.995, 5.65, 4.954], [3.995, 7.062, 6.936], [5.993, 8.475, 6.936], [5.993, 9.888, 4.954]]}, "structure_after_relaxing": {"cell_A": [[7.99, 0.0, 0.0], [0.0, 11.3, 0.0], [0.0, 0.0, 7.907]], "symbols": ["In", "P", "In", "P", "Al", "P", "In", "P", "In", "P", "Al", "P", "In", "P", "Al", "P", "Al", "P", "Al", "P", "Al", "P", "Al", "P", "In", "P", "Al", "P", "Al", "P", "Al", "P"], "positions_A": [[-0.03, -0.059, 0.988], [-0.098, 1.389, 3.074], [2.032, 2.762, 3.002], [1.993, 4.243, 0.988], [-0.03, -0.047, 4.942], [-0.098, 1.389, 6.81], [2.032, 2.762, 6.882], [2.101, 4.358, 4.942], [-0.046, 5.698, 0.988], [-0.007, 7.273, 2.966], [2.032, 8.528, 2.996], [2.107, 9.83, 0.988], [-0.043, 5.697, 4.942], [-0.007, 7.273, 6.919], [2.032, 8.528, 6.888], [2.0, 9.939, 4.942], [4.026, -0.061, 0.988], [4.096, 1.278, 2.966], [5.959, 2.766, 2.996], [5.988, 4.062, 0.988], [4.027, -0.055, 4.942], [4.096, 1.278, 6.918], [5.959, 2.766, 6.888], [5.876, 4.177, 4.942], [4.035, 5.697, 0.988], [4.01, 7.159, 3.074], [5.965, 8.519, 2.997], [5.881, 9.781, 0.988], [4.027, 5.698, 4.942], [4.01, 7.159, 6.81], [5.965, 8.519, 6.887], [5.994, 9.892, 4.942]]}}, "second_layer": {"material": "MgS0.6875Se0.3125", "cell": "one special quasirandom structure of 32 atoms", "unstrained_a_by_Vegards_law_A": 5.737, "mean_strain_in_plane_percent": -1.52, "strain_along_growth_axis_percent": 1.42, "mean_tensile_stress_in_plane_GPa": -1.3, "mean_bond_lengths_A": {"Mg–S": 2.444, "Mg–Se": 2.534}, "band_gap_eV": {"HSE06": 4.05, "HSE06 with spin–orbit coupling": 3.992}, "HSE06_valleys_above_conduction_edge_eV": {"Γ": [0.0], "X": [0.36, 0.36, 0.31], "Δ": [0.56, 0.56, 0.52], "L": [1.75, 1.75, 1.61, 1.61]}, "splitting_of_top_two_valence_bands_from_its_parents_under_this_strain_eV": 0.094, "small_cells_own_highest_level_above_the_valence_edge_eV": 0.042, "structure_before_relaxing": {"cell_A": [[7.99, 0.0, 0.0], [0.0, 11.3, 0.0], [0.0, 0.0, 8.188]], "symbols": ["Mg", "S", "Mg", "S", "Mg", "Se", "Mg", "S", "Mg", "S", "Mg", "S", "Mg", "S", "Mg", "Se", "Mg", "S", "Mg", "S", "Mg", "S", "Mg", "S", "Mg", "S", "Mg", "Se", "Mg", "Se", "Mg", "Se"], "positions_A": [[0.0, 0.0, 1.024], [0.0, 1.412, 3.071], [1.998, 2.825, 3.071], [1.998, 4.238, 1.024], [0.0, 0.0, 5.118], [0.0, 1.412, 7.165], [1.998, 2.825, 7.165], [1.998, 4.238, 5.118], [0.0, 5.65, 1.024], [0.0, 7.062, 3.071], [1.998, 8.475, 3.071], [1.998, 9.888, 1.024], [0.0, 5.65, 5.118], [0.0, 7.062, 7.165], [1.998, 8.475, 7.165], [1.998, 9.888, 5.118], [3.995, 0.0, 1.024], [3.995, 1.412, 3.071], [5.993, 2.825, 3.071], [5.993, 4.238, 1.024], [3.995, 0.0, 5.118], [3.995, 1.412, 7.165], [5.993, 2.825, 7.165], [5.993, 4.238, 5.118], [3.995, 5.65, 1.024], [3.995, 7.062, 3.071], [5.993, 8.475, 3.071], [5.993, 9.888, 1.024], [3.995, 5.65, 5.118], [3.995, 7.062, 7.165], [5.993, 8.475, 7.165], [5.993, 9.888, 5.118]]}, "structure_after_relaxing": {"cell_A": [[7.99, 0.0, 0.0], [0.0, 11.3, 0.0], [0.0, 0.0, 8.228]], "symbols": ["Mg", "S", "Mg", "S", "Mg", "Se", "Mg", "S", "Mg", "S", "Mg", "S", "Mg", "S", "Mg", "Se", "Mg", "S", "Mg", "S", "Mg", "S", "Mg", "S", "Mg", "S", "Mg", "Se", "Mg", "Se", "Mg", "Se"], "positions_A": [[0.06, 0.032, 1.092], [0.006, 1.46, 3.073], [1.997, 2.855, 3.087], [1.99, 4.219, 1.057], [0.002, 0.088, 5.081], [0.017, 1.459, 7.214], [2.056, 2.959, 7.199], [1.998, 4.228, 5.114], [-0.002, 5.624, 1.028], [0.008, 6.973, 3.078], [1.998, 8.397, 3.026], [2.006, 9.872, 1.058], [0.002, 5.63, 5.143], [0.016, 6.984, 7.207], [1.939, 8.499, 7.259], [2.009, 9.862, 5.113], [3.937, 0.084, 1.028], [3.989, 1.457, 3.072], [5.994, 2.853, 3.084], [5.999, 4.211, 1.047], [3.993, 0.141, 5.142], [3.979, 1.463, 7.212], [5.935, 2.911, 7.201], [5.991, 4.22, 5.124], [3.996, 5.575, 1.091], [3.986, 6.985, 3.071], [5.992, 8.36, 3.083], [5.985, 9.879, 1.053], [3.993, 5.619, 5.083], [3.98, 6.99, 7.216], [6.053, 8.44, 7.201], [5.981, 9.873, 5.118]]}}, "superlattice_before_relaxing": {"cell_A": [[7.99, 0.0, 0.0], [0.0, 11.3, 0.0], [0.0, 0.0, 32.272]], "symbols": ["In", "P", "In", "P", "Al", "P", "In", "P", "In", "P", "Al", "P", "In", "P", "Al", "P", "Al", "P", "Al", "P", "Al", "P", "Al", "P", "In", "P", "Al", "P", "Al", "P", "Al", "P", "In", "P", "In", "P", "Al", "P", "In", "P", "In", "P", "Al", "P", "In", "P", "Al", "P", "Al", "P", "Al", "P", "Al", "P", "Al", "P", "In", "P", "Al", "P", "Al", "P", "Al", "P", "Mg", "S", "Mg", "S", "Mg", "Se", "Mg", "S", "Mg", "S", "Mg", "S", "Mg", "S", "Mg", "Se", "Mg", "S", "Mg", "S", "Mg", "S", "Mg", "S", "Mg", "S", "Mg", "Se", "Mg", "Se", "Mg", "Se", "Mg", "S", "Mg", "S", "Mg", "Se", "Mg", "S", "Mg", "S", "Mg", "S", "Mg", "S", "Mg", "Se", "Mg", "S", "Mg", "S", "Mg", "S", "Mg", "S", "Mg", "S", "Mg", "Se", "Mg", "Se", "Mg", "Se"], "positions_A": [[7.96, 11.241, 0.988], [7.892, 1.389, 3.074], [2.032, 2.762, 3.002], [1.993, 4.243, 0.988], [7.96, 11.253, 4.942], [7.892, 1.389, 6.81], [2.032, 2.762, 6.882], [2.101, 4.358, 4.942], [7.944, 5.698, 0.988], [7.983, 7.273, 2.966], [2.032, 8.528, 2.996], [2.107, 9.83, 0.988], [7.947, 5.697, 4.942], [7.983, 7.273, 6.919], [2.032, 8.528, 6.888], [2.0, 9.939, 4.942], [4.026, 11.239, 0.988], [4.096, 1.278, 2.966], [5.959, 2.766, 2.996], [5.988, 4.062, 0.988], [4.027, 11.245, 4.942], [4.096, 1.278, 6.918], [5.959, 2.766, 6.888], [5.876, 4.177, 4.942], [4.035, 5.697, 0.988], [4.01, 7.159, 3.074], [5.965, 8.519, 2.997], [5.881, 9.781, 0.988], [4.027, 5.698, 4.942], [4.01, 7.159, 6.81], [5.965, 8.519, 6.887], [5.994, 9.892, 4.942], [7.96, 11.241, 8.896], [7.892, 1.389, 10.981], [2.032, 2.762, 10.909], [1.993, 4.243, 8.896], [7.96, 11.253, 12.849], [7.892, 1.389, 14.717], [2.032, 2.762, 14.79], [2.101, 4.358, 12.849], [7.944, 5.698, 8.896], [7.983, 7.273, 10.873], [2.032, 8.528, 10.904], [2.107, 9.83, 8.896], [7.947, 5.697, 12.849], [7.983, 7.273, 14.826], [2.032, 8.528, 14.795], [2.0, 9.939, 12.849], [4.026, 11.239, 8.896], [4.096, 1.278, 10.873], [5.959, 2.766, 10.903], [5.988, 4.062, 8.896], [4.027, 11.245, 12.849], [4.096, 1.278, 14.826], [5.959, 2.766, 14.795], [5.876, 4.177, 12.849], [4.035, 5.697, 8.896], [4.01, 7.159, 10.982], [5.965, 8.519, 10.904], [5.881, 9.781, 8.896], [4.027, 5.698, 12.849], [4.01, 7.159, 14.717], [5.965, 8.519, 14.795], [5.994, 9.892, 12.849], [0.06, 0.032, 16.907], [0.006, 1.46, 18.888], [1.997, 2.855, 18.901], [1.99, 4.219, 16.872], [0.002, 0.088, 20.896], [0.017, 1.459, 23.028], [2.056, 2.959, 23.014], [1.998, 4.228, 20.929], [7.989, 5.624, 16.843], [0.008, 6.973, 18.893], [1.998, 8.397, 18.84], [2.006, 9.872, 16.872], [0.002, 5.63, 20.958], [0.016, 6.984, 23.022], [1.939, 8.499, 23.073], [2.009, 9.862, 20.928], [3.937, 0.084, 16.843], [3.989, 1.457, 18.886], [5.994, 2.853, 18.898], [5.999, 4.211, 16.862], [3.993, 0.141, 20.957], [3.979, 1.463, 23.027], [5.935, 2.911, 23.016], [5.991, 4.22, 20.938], [3.996, 5.575, 16.906], [3.986, 6.985, 18.886], [5.992, 8.36, 18.898], [5.985, 9.879, 16.867], [3.993, 5.619, 20.897], [3.98, 6.99, 23.031], [6.053, 8.44, 23.016], [5.981, 9.873, 20.933], [0.06, 0.032, 25.135], [0.006, 1.46, 27.116], [1.997, 2.855, 27.13], [1.99, 4.219, 25.101], [0.002, 0.088, 29.124], [0.017, 1.459, 31.257], [2.056, 2.959, 31.242], [1.998, 4.228, 29.157], [7.989, 5.624, 25.071], [0.008, 6.973, 27.121], [1.998, 8.397, 27.069], [2.006, 9.872, 25.101], [0.002, 5.63, 29.186], [0.016, 6.984, 31.25], [1.939, 8.499, 31.302], [2.009, 9.862, 29.156], [3.937, 0.084, 25.071], [3.989, 1.457, 27.115], [5.994, 2.853, 27.127], [5.999, 4.211, 25.09], [3.993, 0.141, 29.185], [3.979, 1.463, 31.256], [5.935, 2.911, 31.244], [5.991, 4.22, 29.167], [3.996, 5.575, 25.134], [3.986, 6.985, 27.114], [5.992, 8.36, 27.126], [5.985, 9.879, 25.096], [3.993, 5.619, 29.126], [3.98, 6.99, 31.259], [6.053, 8.44, 31.244], [5.981, 9.873, 29.161]]}, "superlattice_after_relaxing": {"cell_A": [[7.99, 0.0, 0.0], [0.0, 11.3, 0.0], [0.0, 0.0, 32.272]], "symbols": ["In", "P", "In", "P", "Al", "P", "In", "P", "In", "P", "Al", "P", "In", "P", "Al", "P", "Al", "P", "Al", "P", "Al", "P", "Al", "P", "In", "P", "Al", "P", "Al", "P", "Al", "P", "In", "P", "In", "P", "Al", "P", "In", "P", "In", "P", "Al", "P", "In", "P", "Al", "P", "Al", "P", "Al", "P", "Al", "P", "Al", "P", "In", "P", "Al", "P", "Al", "P", "Al", "P", "Mg", "S", "Mg", "S", "Mg", "Se", "Mg", "S", "Mg", "S", "Mg", "S", "Mg", "S", "Mg", "Se", "Mg", "S", "Mg", "S", "Mg", "S", "Mg", "S", "Mg", "S", "Mg", "Se", "Mg", "Se", "Mg", "Se", "Mg", "S", "Mg", "S", "Mg", "Se", "Mg", "S", "Mg", "S", "Mg", "S", "Mg", "S", "Mg", "Se", "Mg", "S", "Mg", "S", "Mg", "S", "Mg", "S", "Mg", "S", "Mg", "Se", "Mg", "Se", "Mg", "Se"], "positions_A": [[7.969, 11.258, 1.156], [7.893, 1.515, 3.143], [2.032, 2.878, 2.979], [2.001, 4.245, 0.875], [7.96, 11.362, 5.002], [7.89, 1.501, 6.864], [2.03, 2.877, 6.903], [2.1, 4.466, 4.943], [7.977, 5.692, 1.073], [7.989, 7.393, 2.945], [2.034, 8.66, 3.055], [2.115, 9.921, 1.06], [7.947, 5.815, 4.949], [7.983, 7.374, 6.946], [2.028, 8.635, 6.944], [1.997, 10.048, 5.008], [4.015, 11.31, 1.051], [4.097, 1.393, 2.993], [5.958, 2.882, 3.074], [5.995, 4.155, 1.093], [4.026, 11.351, 4.971], [4.095, 1.389, 6.944], [5.958, 2.877, 6.944], [5.874, 4.295, 5.011], [4.009, 5.674, 1.183], [4.003, 7.283, 3.131], [5.961, 8.648, 3.022], [5.872, 9.883, 1.022], [4.022, 5.813, 4.998], [4.006, 7.267, 6.865], [5.965, 8.623, 6.932], [5.995, 9.993, 4.988], [7.961, 11.35, 8.949], [7.89, 1.489, 11.039], [2.033, 2.863, 10.963], [1.993, 4.342, 8.939], [7.956, 11.367, 12.922], [7.881, 1.459, 14.822], [2.012, 2.809, 14.773], [2.097, 4.48, 12.907], [7.945, 5.803, 8.936], [7.983, 7.383, 10.916], [2.03, 8.64, 10.952], [2.106, 9.939, 8.946], [7.945, 5.821, 12.908], [7.995, 7.283, 14.966], [2.009, 8.549, 14.781], [1.996, 10.042, 12.906], [4.025, 11.347, 8.921], [4.098, 1.375, 10.899], [5.959, 2.868, 10.947], [5.988, 4.17, 8.948], [4.028, 11.353, 12.885], [4.101, 1.414, 14.815], [5.971, 2.839, 14.76], [5.879, 4.302, 12.875], [4.032, 5.802, 8.95], [4.007, 7.268, 11.029], [5.964, 8.63, 10.944], [5.881, 9.89, 8.935], [4.025, 5.827, 12.914], [3.996, 7.214, 14.824], [5.986, 8.508, 14.765], [5.996, 9.985, 12.902], [0.048, -0.011, 16.828], [0.01, 1.369, 18.84], [1.993, 2.776, 18.904], [1.997, 4.206, 16.927], [0.006, -0.013, 20.835], [0.007, 1.343, 22.976], [2.057, 2.819, 22.988], [1.994, 4.12, 20.931], [7.98, 5.609, 16.832], [0.006, 6.872, 18.928], [1.997, 8.283, 18.765], [2.009, 9.781, 16.78], [0.004, 5.527, 20.962], [0.015, 6.886, 23.003], [1.939, 8.39, 23.013], [2.007, 9.754, 20.854], [3.946, 0.004, 16.871], [3.984, 1.373, 18.902], [5.994, 2.755, 18.812], [5.988, 4.117, 16.723], [3.987, 0.034, 20.95], [3.988, 1.348, 23.015], [5.934, 2.812, 22.965], [5.997, 4.107, 20.87], [4.0, 5.609, 16.755], [3.988, 6.873, 18.844], [5.991, 8.232, 18.88], [5.981, 9.777, 16.854], [3.991, 5.494, 20.842], [3.983, 6.884, 22.968], [6.054, 8.331, 22.97], [5.982, 9.776, 20.888], [0.058, -0.077, 25.086], [0.01, 1.369, 27.042], [2.0, 2.758, 27.059], [1.996, 4.123, 25.043], [0.006, -0.025, 29.023], [-0.005, 1.357, 31.154], [2.074, 2.799, 31.147], [2.001, 4.104, 29.085], [7.989, 5.522, 25.038], [0.016, 6.869, 27.078], [2.001, 8.305, 27.004], [2.006, 9.768, 25.035], [0.004, 5.524, 29.138], [-0.003, 6.989, 31.121], [1.952, 8.461, 31.279], [2.009, 9.766, 29.084], [3.939, -0.029, 25.058], [3.988, 1.351, 27.1], [5.993, 2.746, 27.071], [5.997, 4.111, 25.039], [3.995, 0.016, 29.166], [4.004, 1.268, 31.32], [5.921, 2.83, 31.24], [5.991, 4.096, 29.125], [4.0, 5.488, 25.084], [3.983, 6.882, 27.066], [5.994, 8.245, 27.08], [5.985, 9.767, 25.051], [3.995, 5.489, 29.062], [4.006, 6.967, 31.133], [6.047, 8.456, 31.25], [5.987, 9.782, 29.09]]}, "run_times": ["r²SCAN+rVV10 relaxation of a strained layer in VASP, 2 runs (32 atoms): 984 to 4,178 s each on 16 vCPUs (AMD EPYC).", "r²SCAN and HSE06 levels of a strained layer in VASP, 2 runs (32 atoms): 773 to 834 s each on 16 vCPUs (AMD EPYC).", "r²SCAN levels of a strained layer, without and with spin–orbit coupling, in VASP, 2 runs (32 atoms): 418 to 713 s each on 16 vCPUs (AMD EPYC).", "r²SCAN relaxation of the superlattice in VASP (128 atoms): 1,368 s on 60 vCPUs (Intel Xeon)."]}